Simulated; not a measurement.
{"material": "amorphous Al₀.₅Si₀.₅N₁.₁₇ on Si", "family": "amorphous insulators on silicon, germanium and other cubic channels", "design": {"channel": "Si", "host": "Al", "guest": "Si", "share": 0.5, "nitrogen": 1}, "what": "one periodic stack of amorphous Al₀.₅Si₀.₅N₁.₁₇ and Si(001), with two interfaces", "formula": "Al37N97Si125", "method": "A stack is periodic, with two abrupt interfaces on Si(001), and has no native oxide, interlayer, hydrogen or fixed charge. The insulator has just enough extra anions to take the electrons of the faces' cut bonds. The insulator was melted and quenched between the faces by the learned potential PET-MAD, with every mass set to 25 u, under restraints that keep the channel whole, its back bonds free of anions, the anions apart and the film unpolarised. Then r²SCAN relaxed it for up to about eight steps at one k-point, with the channel's inner planes held, and lined up the two sides by the potentials at their atoms. The insulator's edges are medians over 5 cells of the glass alone, which PET-MAD quenched and r²SCAN relaxed. They are from PBE0 with 1/ε∞ of exact exchange, in one snapshot of PET-MAD's zero-point and 300 K vibrations. The channel's edges are HSE06's at r²SCAN's lattice, with the valence edge raised as spin–orbit coupling raises r²SCAN's. The code is our DFT code, but for the channel's lattice and spin–orbit shift and the glass's ε∞, which are VASP's.", "check_against_measurements": {"summary": "This method failed its check, against internal photoemission from one group on 12 channels and photoemission from seven groups on silicon. Between channels, a change in the insulator's conduction edge over the channel's valence edge was 0.68 eV off (root mean square), where 0.5 was allowed and predicting no change gives 0.70. A change of insulator was 0.69 eV off for electrons, against 0.64, and 0.87 for holes, against 0.92. Without silica, both were about twice as far off as predicting no change. Against internal photoemission, the conduction edges of insulators other than silica lay 0.5 eV too low on silicon, on average, and 0.5 eV too high on germanium. Barriers for holes were 0.7 eV too high on average, and Al₂O₃'s and HfO₂'s on silicon 0.9 to 2.3 eV too high. Nine of the alloy channels weren't compared, SiGe among them. The channel's gap, which the barrier for electrons subtracts, is unchecked, as are the density, the permittivity and the bonds.", "properties": {}}, "caveats": ["The potential feels no long-range field, and it sets where the ions near the interface end up, and so the interface's dipole. Melting eight pairs again in r²SCAN moved their mean barriers by up to 0.7 eV, and the standard errors leave that out.", "A stack has a gap if r²SCAN gives it over 0.3 eV at its one k-point. The others are averaged in, and the mean is unsound if they are the majority.", "By our own rule, a cell is partly crystallised if its cations' strongest Bragg peak is over half a perfect crystal's. Glassy ones have 0.15 to 0.4 of it, and some lie between.", "The hybrid's gaps of these glasses can miss those of real films by about 2 eV either way. Silica's is 9.9 eV against a measured 8.9 (Afanas'ev and Stesmans, 2000)."], "against_photoemission": "This very pair wasn't compared. In the check's AlN on Si, the insulator's conduction edge over the channel's valence edge is 1.70 eV below one group's measured value, and the barrier for holes is 0.53 eV below what follows from that group's gap of the insulator. This design may miss by another amount.", "this_stack": {"electron_barrier_ev": 1.055, "hole_barrier_ev": 2.091, "r2scan_gap_at_one_k_point_ev": 0.457}, "mean_of_all_stacks": {"electron_barrier_ev": null, "hole_barrier_ev": null, "percent_with_a_gap": 30.0}, "partly_crystallised": false, "strongest_bragg_peak_of_the_cations": 0.207, "mean_atom_of_the_channel_faces": {"bonds_to_insulator_anions": 1.938, "bonds_to_insulator_cations": 0.312, "bonds_along_the_face": 0.0, "share_with_under_four_bonds": 0.062}, "largest_force_left_ev_angstrom": 0.079, "quench_ps": 13.8, "structure_from_learned_potential": {"lattice_angstrom": [[10.88, 0.0, 0.0], [0.0, 10.88, 0.0], [0.0, 0.0, 32.566]], "sites_fractional": [["Si", 0.9993, 0.9731, 0.4156], ["Si", 0.2692, 0.2548, 0.427], ["Si", 0.9696, 0.4726, 0.4236], ["Si", 0.2827, 0.7655, 0.4165], ["Si", 0.4817, 0.9908, 0.415], ["Si", 0.7624, 0.2521, 0.4191], ["Si", 0.4879, 0.4512, 0.4156], ["Si", 0.7748, 0.7694, 0.4203], ["Si", 0.1262, 0.3694, 0.3831], ["Si", 0.3692, 0.1318, 0.3755], ["Si", 0.1378, 0.8681, 0.3729], ["Si", 0.3879, 0.6168, 0.3768], ["Si", 0.6277, 0.3553, 0.3716], ["Si", 0.8818, 0.1184, 0.3779], ["Si", 0.63, 0.8761, 0.3773], ["Si", 0.8744, 0.6193, 0.3773], ["Si", 0.0027, 0.2513, 0.3367], ["Si", 0.2511, 0.0031, 0.3331], ["Si", 0.9998, 0.7464, 0.3348], ["Si", 0.2479, 0.4984, 0.3373], ["Si", 0.4959, 0.244, 0.3316], ["Si", 0.752, 0.0012, 0.3349], ["Si", 0.5053, 0.7491, 0.3349], ["Si", 0.7474, 0.4986, 0.3345], ["Si", 0.125, 0.125, 0.2923], ["Si", 0.375, 0.375, 0.2923], ["Si", 0.125, 0.625, 0.2923], ["Si", 0.375, 0.875, 0.2923], ["Si", 0.625, 0.125, 0.2923], ["Si", 0.875, 0.375, 0.2923], ["Si", 0.625, 0.625, 0.2923], ["Si", 0.875, 0.875, 0.2923], ["Si", 0.0, 0.0, 0.2506], ["Si", 0.25, 0.25, 0.2506], ["Si", 0.0, 0.5, 0.2506], ["Si", 0.25, 0.75, 0.2506], ["Si", 0.5, 0.0, 0.2506], ["Si", 0.75, 0.25, 0.2506], ["Si", 0.5, 0.5, 0.2506], ["Si", 0.75, 0.75, 0.2506], ["Si", 0.125, 0.375, 0.2088], ["Si", 0.375, 0.125, 0.2088], ["Si", 0.125, 0.875, 0.2088], ["Si", 0.375, 0.625, 0.2088], ["Si", 0.625, 0.375, 0.2088], ["Si", 0.875, 0.125, 0.2088], ["Si", 0.625, 0.875, 0.2088], ["Si", 0.875, 0.625, 0.2088], ["Si", 0.0, 0.25, 0.167], ["Si", 0.25, 0.0, 0.167], ["Si", 0.0, 0.75, 0.167], ["Si", 0.25, 0.5, 0.167], ["Si", 0.5, 0.25, 0.167], ["Si", 0.75, 0.0, 0.167], ["Si", 0.5, 0.75, 0.167], ["Si", 0.75, 0.5, 0.167], ["Si", 0.125, 0.125, 0.1253], ["Si", 0.375, 0.375, 0.1253], ["Si", 0.125, 0.625, 0.1253], ["Si", 0.375, 0.875, 0.1253], ["Si", 0.625, 0.125, 0.1253], ["Si", 0.875, 0.375, 0.1253], ["Si", 0.625, 0.625, 0.1253], ["Si", 0.875, 0.875, 0.1253], ["Si", 0.9991, 0.0037, 0.0836], ["Si", 0.2487, 0.2532, 0.0808], ["Si", 0.0047, 0.5022, 0.0798], ["Si", 0.2492, 0.7499, 0.0808], ["Si", 0.5104, 0.9922, 0.0853], ["Si", 0.7444, 0.2587, 0.0831], ["Si", 0.4968, 0.5101, 0.0827], ["Si", 0.7518, 0.7399, 0.084], ["Si", 0.1294, 0.3825, 0.0334], ["Si", 0.4, 0.1314, 0.0468], ["Si", 0.1364, 0.8955, 0.041], ["Si", 0.3806, 0.6313, 0.0366], ["Si", 0.6314, 0.4002, 0.0405], ["Si", 0.8622, 0.1231, 0.0438], ["Si", 0.6264, 0.8598, 0.0431], ["Si", 0.8829, 0.6369, 0.0378], ["Si", 0.974, 0.2533, 0.001], ["Si", 0.2939, 0.0083, 0.0018], ["Si", 0.9896, 0.8011, 0.9998], ["Si", 0.3026, 0.4776, 0.9905], ["Si", 0.5078, 0.2682, 0.0035], ["Si", 0.7583, 0.9702, 0.0008], ["Si", 0.4802, 0.7862, 0.9926], ["Si", 0.7807, 0.4898, 0.9922], ["N", 0.228, 0.8736, 0.901], ["N", 0.2774, 0.5707, 0.6604], ["Al", 0.186, 0.0888, 0.4826], ["Si", 0.2981, 0.5942, 0.8279], ["N", 0.5986, 0.5764, 0.8851], ["N", 0.1812, 0.6319, 0.5349], ["Si", 0.5816, 0.1513, 0.494], ["N", 0.8183, 0.1648, 0.6442], ["Al", 0.6843, 0.8317, 0.5117], ["N", 0.7992, 0.5289, 0.695], ["N", 0.2132, 0.6896, 0.452], ["Si", 0.6634, 0.1822, 0.6582], ["Al", 0.5181, 0.1663, 0.5695], ["N", 0.5044, 0.5121, 0.6404], ["N", 0.6345, 0.0879, 0.8826], ["Si", 0.9131, 0.6034, 0.7263], ["Al", 0.0125, 0.2194, 0.6605], ["N", 0.8991, 0.5604, 0.7773], ["Si", 0.7533, 0.2488, 0.9514], ["N", 0.1981, 0.5287, 0.8618], ["N", 0.3082, 0.3082, 0.6693], ["N", 0.0214, 0.1128, 0.7958], ["Si", 0.3166, 0.2423, 0.9433], ["N", 0.7782, 0.5623, 0.941], ["Si", 0.5444, 0.5242, 0.7711], ["Al", 0.8567, 0.2808, 0.6006], ["Al", 0.6114, 0.6054, 0.491], ["Al", 0.4006, 0.4622, 0.685], ["Al", 0.0788, 0.5305, 0.7732], ["Al", 0.4309, 0.6307, 0.9146], ["N", 0.125, 0.9274, 0.5774], ["Al", 0.7545, 0.5577, 0.5695], ["Al", 0.2472, 0.1692, 0.7075], ["N", 0.7606, 0.5161, 0.5156], ["N", 0.0514, 0.871, 0.7514], ["N", 0.7408, 0.4177, 0.6054], ["Si", 0.7312, 0.482, 0.8922], ["Al", 0.0902, 0.7913, 0.9157], ["Si", 0.0575, 0.2362, 0.8299], ["N", 0.6814, 0.7697, 0.6479], ["Si", 0.4569, 0.0952, 0.7797], ["Al", 0.1933, 0.067, 0.7902], ["Al", 0.8046, 0.2101, 0.8695], ["N", 0.9929, 0.9461, 0.8959], ["N", 0.317, 0.1229, 0.758], ["N", 0.3994, 0.0075, 0.8808], ["Al", 0.1052, 0.7737, 0.5518], ["N", 0.4818, 0.5716, 0.7254], ["N", 0.4017, 0.7027, 0.8574], ["N", 0.9755, 0.2354, 0.8748], ["N", 0.8152, 0.9409, 0.5123], ["N", 0.6435, 0.9687, 0.966], ["N", 0.3729, 0.892, 0.9749], ["N", 0.4317, 0.7926, 0.6627], ["Si", 0.5779, 0.8676, 0.669], ["Si", 0.5348, 0.6202, 0.838], ["N", 0.5509, 0.2308, 0.6215], ["Al", 0.9461, 0.1628, 0.7435], ["N", 0.8461, 0.3417, 0.9801], ["Al", 0.1423, 0.9785, 0.8649], ["Si", 0.2535, 0.0254, 0.5572], ["Al", 0.2103, 0.4163, 0.6318], ["N", 0.821, 0.2781, 0.7389], ["N", 0.7329, 0.7167, 0.4693], ["N", 0.298, 0.9711, 0.5105], ["N", 0.6449, 0.3267, 0.6799], ["N", 0.4196, 0.247, 0.9021], ["N", 0.2748, 0.4154, 0.5772], ["N", 0.883, 0.1619, 0.5602], ["N", 0.5836, 0.4759, 0.4579], ["Si", 0.7843, 0.0408, 0.5515], ["Al", 0.8759, 0.5049, 0.6384], ["N", 0.7518, 0.8423, 0.9009], ["N", 0.9956, 0.7603, 0.5073], ["Si", 0.4035, 0.6412, 0.6348], ["Al", 0.7339, 0.3969, 0.4762], ["Si", 0.3504, 0.1699, 0.8613], ["Al", 0.0119, 0.5259, 0.8604], ["Si", 0.524, 0.0421, 0.8481], ["N", 0.849, 0.001, 0.7411], ["N", 0.2885, 0.7997, 0.7283], ["Si", 0.1823, 0.8019, 0.7711], ["N", 0.9084, 0.9326, 0.9793], ["Al", 0.4567, 0.4053, 0.4922], ["N", 0.0455, 0.0061, 0.466], ["N", 0.7891, 0.9347, 0.5953], ["N", 0.3021, 0.5435, 0.9407], ["N", 0.1677, 0.8394, 0.6595], ["N", 0.669, 0.7165, 0.5611], ["Al", 0.7998, 0.6976, 0.7935], ["N", 0.1695, 0.1562, 0.5369], ["N", 0.4649, 0.2564, 0.5215], ["Si", 0.5712, 0.2245, 0.9096], ["N", 0.0028, 0.5476, 0.4685], ["Si", 0.9392, 0.8972, 0.4841], ["N", 0.2019, 0.3131, 0.918], ["Al", 0.4499, 0.739, 0.725], ["N", 0.035, 0.4594, 0.9178], ["N", 0.6357, 0.0889, 0.5404], ["N", 0.4359, 0.5196, 0.8114], ["N", 0.4645, 0.178, 0.8261], ["N", 0.7044, 0.3216, 0.903], ["N", 0.4851, 0.9488, 0.8078], ["N", 0.5157, 0.037, 0.465], ["Al", 0.1759, 0.6833, 0.6885], ["Si", 0.6939, 0.249, 0.7737], ["Si", 0.0469, 0.2907, 0.9176], ["N", 0.8124, 0.1113, 0.9271], ["N", 0.0637, 0.5874, 0.7163], ["N", 0.8513, 0.375, 0.4354], ["Si", 0.949, 0.0387, 0.9402], ["N", 0.658, 0.0173, 0.6698], ["N", 0.1995, 0.147, 0.8464], ["Si", 0.6022, 0.3932, 0.6328], ["Si", 0.3023, 0.8925, 0.6804], ["Si", 0.7608, 0.7707, 0.6025], ["Al", 0.7075, 0.696, 0.6978], ["Al", 0.3609, 0.8691, 0.8428], ["N", 0.529, 0.7126, 0.9502], ["N", 0.6003, 0.2241, 0.9622], ["Si", 0.8876, 0.826, 0.8726], ["N", 0.0776, 0.1884, 0.7105], ["N", 0.8395, 0.4933, 0.8563], ["N", 0.3572, 0.1169, 0.5856], ["Si", 0.1989, 0.4706, 0.9096], ["Al", 0.6768, 0.9919, 0.7331], ["N", 0.0463, 0.7114, 0.9625], ["N", 0.595, 0.8353, 0.7214], ["Si", 0.0795, 0.9481, 0.6344], ["N", 0.6861, 0.2332, 0.4663], ["N", 0.515, 0.8126, 0.5083], ["N", 0.979, 0.6955, 0.8838], ["N", 0.8639, 0.6461, 0.6045], ["Al", 0.4953, 0.7072, 0.5514], ["N", 0.9364, 0.9231, 0.6638], ["N", 0.7719, 0.2545, 0.8178], ["Si", 0.3115, 0.559, 0.5549], ["N", 0.8649, 0.8371, 0.8212], ["N", 0.0761, 0.1034, 0.6256], ["N", 0.0411, 0.3856, 0.8091], ["N", 0.3776, 0.3646, 0.4421], ["Si", 0.812, 0.003, 0.6425], ["N", 0.381, 0.8789, 0.4339], ["Al", 0.3793, 0.1681, 0.6403], ["N", 0.6004, 0.1262, 0.7576], ["Al", 0.9512, 0.6026, 0.9335], ["Al", 0.8729, 0.6295, 0.4924], ["N", 0.9934, 0.372, 0.6314], ["N", 0.641, 0.4017, 0.7613], ["N", 0.2107, 0.9051, 0.8134], ["N", 0.284, 0.0909, 0.9545], ["Al", 0.3002, 0.263, 0.5527], ["N", 0.3695, 0.6784, 0.5866], ["N", 0.4483, 0.5498, 0.5238], ["Si", 0.4216, 0.9151, 0.4846], ["Si", 0.3317, 0.9589, 0.9277], ["Al", 0.6727, 0.7027, 0.9234], ["N", 0.3753, 0.3331, 0.9822], ["N", 0.8449, 0.7474, 0.7268], ["Si", 0.7349, 0.3922, 0.717], ["Al", 0.9403, 0.9527, 0.7889], ["N", 0.0233, 0.1777, 0.956], ["N", 0.6335, 0.6433, 0.7975], ["N", 0.8933, 0.8652, 0.4335], ["Si", 0.1146, 0.6467, 0.4861], ["N", 0.3341, 0.0435, 0.6755], ["Si", 0.7025, 0.9857, 0.9194], ["Al", 0.8584, 0.4076, 0.807], ["N", 0.1957, 0.6505, 0.791], ["Si", 0.9313, 0.8819, 0.7162], ["Al", 0.0396, 0.1128, 0.5706]]}, "structure_after_r2scan": {"lattice_angstrom": [[10.88, 0.0, 0.0], [0.0, 10.88, 0.0], [0.0, 0.0, 32.566]], "sites_fractional": [["Si", 0.9935, 0.9702, 0.4172], ["Si", 0.2643, 0.2528, 0.4275], ["Si", 0.9639, 0.4713, 0.4243], ["Si", 0.2781, 0.7641, 0.4179], ["Si", 0.4772, 0.9892, 0.416], ["Si", 0.7573, 0.2502, 0.4197], ["Si", 0.4842, 0.4494, 0.4166], ["Si", 0.7696, 0.7667, 0.4216], ["Si", 0.1231, 0.3691, 0.3835], ["Si", 0.3667, 0.1303, 0.376], ["Si", 0.1333, 0.8684, 0.3733], ["Si", 0.3854, 0.6152, 0.3769], ["Si", 0.6246, 0.3557, 0.3715], ["Si", 0.8787, 0.117, 0.3778], ["Si", 0.6264, 0.8747, 0.3784], ["Si", 0.8704, 0.6183, 0.3778], ["Si", 0.0015, 0.2504, 0.337], ["Si", 0.2494, 0.0014, 0.3337], ["Si", 0.9974, 0.7445, 0.3353], ["Si", 0.2458, 0.4964, 0.3376], ["Si", 0.4935, 0.2423, 0.3321], ["Si", 0.7494, 0.9983, 0.3354], ["Si", 0.5028, 0.7477, 0.3354], ["Si", 0.7462, 0.4978, 0.3347], ["Si", 0.125, 0.125, 0.2923], ["Si", 0.375, 0.375, 0.2923], ["Si", 0.125, 0.625, 0.2923], ["Si", 0.375, 0.875, 0.2923], ["Si", 0.625, 0.125, 0.2923], ["Si", 0.875, 0.375, 0.2923], ["Si", 0.625, 0.625, 0.2923], ["Si", 0.875, 0.875, 0.2923], ["Si", 0.0, 0.0, 0.2506], ["Si", 0.25, 0.25, 0.2506], ["Si", 0.0, 0.5, 0.2506], ["Si", 0.25, 0.75, 0.2506], ["Si", 0.5, 0.0, 0.2506], ["Si", 0.75, 0.25, 0.2506], ["Si", 0.5, 0.5, 0.2506], ["Si", 0.75, 0.75, 0.2506], ["Si", 0.125, 0.375, 0.2088], ["Si", 0.375, 0.125, 0.2088], ["Si", 0.125, 0.875, 0.2088], ["Si", 0.375, 0.625, 0.2088], ["Si", 0.625, 0.375, 0.2088], ["Si", 0.875, 0.125, 0.2088], ["Si", 0.625, 0.875, 0.2088], ["Si", 0.875, 0.625, 0.2088], ["Si", 0.0, 0.25, 0.167], ["Si", 0.25, 0.0, 0.167], ["Si", 0.0, 0.75, 0.167], ["Si", 0.25, 0.5, 0.167], ["Si", 0.5, 0.25, 0.167], ["Si", 0.75, 0.0, 0.167], ["Si", 0.5, 0.75, 0.167], ["Si", 0.75, 0.5, 0.167], ["Si", 0.125, 0.125, 0.1253], ["Si", 0.375, 0.375, 0.1253], ["Si", 0.125, 0.625, 0.1253], ["Si", 0.375, 0.875, 0.1253], ["Si", 0.625, 0.125, 0.1253], ["Si", 0.875, 0.375, 0.1253], ["Si", 0.625, 0.625, 0.1253], ["Si", 0.875, 0.875, 0.1253], ["Si", 0.9969, 0.0051, 0.0839], ["Si", 0.2476, 0.2544, 0.0813], ["Si", 0.0035, 0.5034, 0.0802], ["Si", 0.2475, 0.7517, 0.0814], ["Si", 0.5087, 0.993, 0.0858], ["Si", 0.7437, 0.2599, 0.0834], ["Si", 0.4955, 0.5118, 0.083], ["Si", 0.7488, 0.7416, 0.0843], ["Si", 0.127, 0.3834, 0.0334], ["Si", 0.3979, 0.1324, 0.0474], ["Si", 0.1345, 0.897, 0.0413], ["Si", 0.3777, 0.6333, 0.037], ["Si", 0.6293, 0.4012, 0.041], ["Si", 0.8592, 0.1244, 0.0438], ["Si", 0.6231, 0.861, 0.0434], ["Si", 0.8811, 0.6385, 0.0386], ["Si", 0.9713, 0.2544, 0.0018], ["Si", 0.2914, 0.0099, 0.0027], ["Si", 0.9875, 0.8023, 0.0007], ["Si", 0.2984, 0.4779, 0.9918], ["Si", 0.5046, 0.2685, 0.0045], ["Si", 0.7563, 0.9714, 0.0021], ["Si", 0.4778, 0.7864, 0.9935], ["Si", 0.7778, 0.4907, 0.9929], ["N", 0.2235, 0.8733, 0.902], ["N", 0.2708, 0.5685, 0.6606], ["Al", 0.1781, 0.087, 0.4837], ["Si", 0.2923, 0.5944, 0.8292], ["N", 0.5945, 0.5764, 0.8856], ["N", 0.1765, 0.6302, 0.5354], ["Si", 0.5755, 0.1503, 0.4948], ["N", 0.8119, 0.162, 0.6451], ["Al", 0.6771, 0.8288, 0.5125], ["N", 0.7942, 0.5269, 0.6959], ["N", 0.2056, 0.688, 0.4525], ["Si", 0.658, 0.1791, 0.6589], ["Al", 0.5119, 0.1654, 0.5702], ["N", 0.4979, 0.5089, 0.6413], ["N", 0.6295, 0.0889, 0.8834], ["Si", 0.909, 0.6, 0.7273], ["Al", 0.0088, 0.2186, 0.6612], ["N", 0.8934, 0.5577, 0.7781], ["Si", 0.7493, 0.248, 0.9525], ["N", 0.1919, 0.5308, 0.8631], ["N", 0.3025, 0.3063, 0.6698], ["N", 0.0174, 0.1115, 0.7966], ["Si", 0.3121, 0.2434, 0.9442], ["N", 0.7739, 0.5627, 0.9415], ["Si", 0.5359, 0.5206, 0.7718], ["Al", 0.85, 0.2779, 0.6015], ["Al", 0.6088, 0.5992, 0.4925], ["Al", 0.3928, 0.4594, 0.6859], ["Al", 0.0739, 0.5289, 0.7747], ["Al", 0.4271, 0.6302, 0.9158], ["N", 0.1221, 0.9252, 0.5788], ["Al", 0.7465, 0.554, 0.5706], ["Al", 0.2413, 0.1669, 0.7083], ["N", 0.7543, 0.5119, 0.5167], ["N", 0.0485, 0.8717, 0.7523], ["N", 0.7343, 0.4146, 0.6066], ["Si", 0.727, 0.4826, 0.8931], ["Al", 0.0848, 0.7918, 0.9165], ["Si", 0.0527, 0.2353, 0.831], ["N", 0.6763, 0.7684, 0.6485], ["Si", 0.4526, 0.0942, 0.7805], ["Al", 0.1888, 0.0659, 0.7909], ["Al", 0.7987, 0.2095, 0.8709], ["N", 0.9888, 0.9458, 0.8964], ["N", 0.3123, 0.121, 0.7586], ["N", 0.3941, 0.0077, 0.8815], ["Al", 0.1058, 0.7754, 0.5512], ["N", 0.4686, 0.5659, 0.7267], ["N", 0.3974, 0.7025, 0.8581], ["N", 0.9702, 0.2359, 0.8757], ["N", 0.8078, 0.938, 0.5133], ["N", 0.6433, 0.9649, 0.9667], ["N", 0.3702, 0.8933, 0.9761], ["N", 0.4265, 0.7899, 0.6636], ["Si", 0.5727, 0.8645, 0.6701], ["Si", 0.5293, 0.6182, 0.8387], ["N", 0.5449, 0.2282, 0.6224], ["Al", 0.9409, 0.1611, 0.7443], ["N", 0.8433, 0.3426, 0.9803], ["Al", 0.1382, 0.9781, 0.8657], ["Si", 0.2465, 0.0245, 0.558], ["Al", 0.2054, 0.4152, 0.6321], ["N", 0.8158, 0.2768, 0.7401], ["N", 0.727, 0.7135, 0.4706], ["N", 0.2887, 0.9685, 0.5114], ["N", 0.6409, 0.3235, 0.6806], ["N", 0.4146, 0.2472, 0.9028], ["N", 0.2693, 0.4138, 0.5777], ["N", 0.8766, 0.1592, 0.5612], ["N", 0.5797, 0.4721, 0.4587], ["Si", 0.7776, 0.0387, 0.5523], ["Al", 0.869, 0.5013, 0.639], ["N", 0.7469, 0.8435, 0.9009], ["N", 0.9908, 0.758, 0.5083], ["Si", 0.3975, 0.6382, 0.6353], ["Al", 0.7296, 0.3932, 0.4773], ["Si", 0.3456, 0.169, 0.8625], ["Al", 0.0073, 0.5282, 0.8622], ["Si", 0.5195, 0.0415, 0.849], ["N", 0.8445, 0.9988, 0.7419], ["N", 0.2846, 0.7978, 0.7292], ["Si", 0.1787, 0.8019, 0.772], ["N", 0.9062, 0.9334, 0.9801], ["Al", 0.4516, 0.4036, 0.4929], ["N", 0.0392, 0.0028, 0.4674], ["N", 0.7818, 0.9324, 0.5961], ["N", 0.2988, 0.5433, 0.9417], ["N", 0.1621, 0.8372, 0.6607], ["N", 0.6623, 0.7131, 0.5617], ["Al", 0.7943, 0.6949, 0.7943], ["N", 0.1636, 0.1551, 0.538], ["N", 0.4596, 0.2557, 0.5225], ["Si", 0.5662, 0.2248, 0.9107], ["N", 0.9953, 0.5454, 0.4695], ["Si", 0.9327, 0.8942, 0.4853], ["N", 0.1973, 0.3138, 0.9189], ["Al", 0.4452, 0.7345, 0.725], ["N", 0.0304, 0.4605, 0.9188], ["N", 0.6301, 0.0894, 0.5414], ["N", 0.429, 0.5178, 0.8127], ["N", 0.4585, 0.1767, 0.8269], ["N", 0.6992, 0.3225, 0.9043], ["N", 0.4814, 0.9478, 0.8088], ["N", 0.5077, 0.037, 0.4662], ["Al", 0.1708, 0.6809, 0.6895], ["Si", 0.6892, 0.2482, 0.7749], ["Si", 0.0422, 0.2919, 0.9185], ["N", 0.8087, 0.1115, 0.9275], ["N", 0.06, 0.5847, 0.7179], ["N", 0.8457, 0.3731, 0.4357], ["Si", 0.9456, 0.0396, 0.9411], ["N", 0.652, 0.0148, 0.6708], ["N", 0.195, 0.1468, 0.847], ["Si", 0.5964, 0.3902, 0.634], ["Si", 0.297, 0.8902, 0.6812], ["Si", 0.7543, 0.7678, 0.603], ["Al", 0.7077, 0.6963, 0.698], ["Al", 0.3569, 0.8691, 0.8438], ["N", 0.5254, 0.7131, 0.9507], ["N", 0.5961, 0.2228, 0.9631], ["Si", 0.8829, 0.826, 0.8731], ["N", 0.0719, 0.1867, 0.7113], ["N", 0.8353, 0.494, 0.8573], ["N", 0.3519, 0.1152, 0.5861], ["Si", 0.1943, 0.4715, 0.9108], ["Al", 0.6725, 0.9894, 0.7342], ["N", 0.0419, 0.712, 0.9631], ["N", 0.5918, 0.831, 0.7221], ["Si", 0.0745, 0.9459, 0.6351], ["N", 0.6811, 0.2303, 0.4668], ["N", 0.5081, 0.8163, 0.5104], ["N", 0.9737, 0.6961, 0.8846], ["N", 0.855, 0.642, 0.6056], ["Al", 0.4889, 0.7063, 0.5518], ["N", 0.9318, 0.9221, 0.6646], ["N", 0.7675, 0.2547, 0.819], ["Si", 0.3067, 0.5571, 0.5552], ["N", 0.8594, 0.8353, 0.8215], ["N", 0.0712, 0.1016, 0.6265], ["N", 0.0382, 0.3842, 0.8099], ["N", 0.3732, 0.3634, 0.4425], ["Si", 0.8064, 0.0004, 0.6432], ["N", 0.3762, 0.8777, 0.4348], ["Al", 0.3734, 0.1665, 0.6409], ["N", 0.5964, 0.1243, 0.7585], ["Al", 0.9463, 0.6035, 0.9348], ["Al", 0.8666, 0.6267, 0.494], ["N", 0.9863, 0.369, 0.632], ["N", 0.633, 0.3987, 0.7616], ["N", 0.2076, 0.9053, 0.8142], ["N", 0.2805, 0.0916, 0.9553], ["Al", 0.295, 0.2615, 0.553], ["N", 0.364, 0.6763, 0.5872], ["N", 0.444, 0.5488, 0.5243], ["Si", 0.4144, 0.9157, 0.4858], ["Si", 0.3272, 0.9586, 0.9288], ["Al", 0.6689, 0.7045, 0.9241], ["N", 0.372, 0.3335, 0.9831], ["N", 0.8435, 0.7456, 0.7275], ["Si", 0.7288, 0.3899, 0.718], ["Al", 0.936, 0.9515, 0.7897], ["N", 0.019, 0.1785, 0.9567], ["N", 0.6268, 0.6395, 0.7975], ["N", 0.8879, 0.8631, 0.4345], ["Si", 0.1073, 0.6442, 0.4866], ["N", 0.3284, 0.0415, 0.6762], ["Si", 0.6988, 0.9864, 0.9201], ["Al", 0.8564, 0.4065, 0.8084], ["N", 0.1902, 0.6508, 0.7923], ["Si", 0.9285, 0.8809, 0.717], ["Al", 0.0335, 0.1134, 0.5717]]}, "definitions": "The barrier for holes is the channel's valence edge less the insulator's, and that for electrons is the insulator's conduction edge less the channel's. By our own rule, the glass's valence edge passes over one filled level for every 20 anions, which in oxides usually puts it 0.2 to 0.7 eV under the highest, and with nitrogen can put it further. Its conduction edge passes over up to as many empty levels that are spread over fewer than ten atoms.", "notes_on_the_results": {"why_null": "Most of this design's stacks have no gap, so charge can cross their interfaces and pin the line-up. The mean barriers are left null, as are those of each stack with no gap."}, "run_times": ["r²SCAN and HSE06 on the channel's crystal in our DFT code (8 atoms): 26 s on 16 vCPUs (Intel Xeon).", "melt, quench and vibrations of the glass with PET-MAD, 6 runs (130 atoms): 1,259 to 3,785 s each on 4 vCPUs (AMD EPYC, Intel Xeon).", "r²SCAN relaxation of the glass in our DFT code, 5 runs (130 atoms): 117 to 394 s each on 16 vCPUs (AMD EPYC, Intel Xeon).", "levels of the glass in our DFT code, once with HSE06 and twice with dielectric-dependent PBE0, 5 runs (130 atoms): 137 to 277 s each on 16 vCPUs (AMD EPYC, Intel Xeon).", "r²SCAN relaxation of the glass in our DFT code, with no result: 255 s on 16 vCPUs (Intel Xeon).", "melt and quench of the insulator on the channel with PET-MAD, 10 runs (259 atoms): 1,031 to 1,644 s each on 16 vCPUs (AMD EPYC, Intel Xeon).", "r²SCAN relaxation of the stack in our DFT code, 10 runs (259 atoms): 80 to 393 s each on 16 vCPUs (AMD EPYC)."]}